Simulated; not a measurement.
{"formula": "Er2FeGa8", "space_group": "P4/mmm", "property": "relaxed structure and formation energy", "method": {"name": "r²SCAN", "program": "our DFT code", "known_error": "On magnetic metals in our tests, it missed measured formation enthalpies by 0.08 eV per atom and volumes by 2% on average. Its competing phases and elements may have used one too. Put on one zero, their energies agreed within 0.13 meV per atom in nine of ten, but about one magnetic run in fifty ended in another state."}, "notes": ["A learned potential took the relaxation's first steps, and DFT finished it. No distortion of lower symmetry was looked for, except any that an order of spins or orbitals brings, so the crystal may be unstable against one.", "The hull is built from a list of measured and predicted phases of these elements, in the same method. Most of those were relaxed by a learned potential and then loosely by DFT, which in a few left the potential's cell as it was.", "The states at the Fermi level are averaged over about 0.1 eV.", "A label such as Ga1 counts that element's sites, in the structure's order.", "Our list of phases has no other structure of this formula, so none was compared.", "Er is calculated as trivalent, with its 4f electrons held in the core, so their moment and levels are left out. Its PAW file is pslibrary's, regenerated with an added f projector that was set by agreement with VASP.", "Holding 4f in the core leaves false steps in formation energy from one lanthanide to the next. The energy above the hull mostly cancels these steps. r²SCAN puts the magnetic metals Cr, Fe and Co too low in energy beside many of their compounds, so one that has been made can seem unstable, most of all where that element is among its competing phases. In our tests, the formation energies of CoSb, Co₂P, Zr₂Co, HfCo₂, FeGe, FeSi and Cr₃Si lay about 0.1 to 0.2 eV per atom above measured ones, but those of Pt's alloys with Cr or Fe (CrPt₃, FePt, FePt₃ and Fe₃Pt) lay about as far below. A frozen 4f shell overstates the lanthanides' contraction. In our r²SCAN tests against measured cells, insulators' volumes were typically 2% too large with Pr or Nd and 1 to 2% too small with Dy to Tm, against 0.5% too large with Y, La or Lu.", "r²SCAN can give a metal moments that are too large, or that the real one lacks, and can choose the wrong order."], "values": {"formation_energy_eV_per_atom": -0.44, "energy_above_hull_meV_per_atom": 10, "band_gap_eV": 0.0, "states_at_fermi_level_per_eV_per_atom": 0.32, "unenhanced_sommerfeld_coefficient_mJ_per_K2_per_mol_of_atoms": 0.76, "density_g_per_cm3": 8.13, "volume_Å3_per_atom": 17.6, "magnetic_order_without_4f_moments": "antiferromagnetic", "kind_of_order_is_decided_in_this_method": true, "net_moment_without_4f_moments_μB_per_formula_unit": 0.0, "dimensions_of_bonding": 3, "is_polar": false, "nearest_neighbours_Å": {"Fe–Ga": 2.47, "Ga–Ga": 2.61, "Er–Ga": 2.96}, "neighbours": {"Er": "12 Ga (8 at 2.96 and 4 at 2.98 Å)", "Fe": "8 Ga at 2.47 Å [cube]", "Ga1": "8 Ga (4 at 2.96 and 4 at 2.99 Å) and 4 Er at 2.98 Å [cuboctahedron]", "Ga2": "8 Ga (4 at 2.95 and 4 at 2.99 Å) and 4 Er at 2.96 Å [cuboctahedron]", "Ga3": "2 Fe at 2.47 Å, 7 Ga (1 at 2.61, 2 at 2.95 and 4 at 2.96 Å) and 2 Er at 2.96 Å"}, "shortest_distances_of_other_pairs_Å": {"Er–Fe": 3.4}, "lowest_mixture_of_other_formulas": [{"formula": "ErFeGa5", "space_group": "P4/mmm", "share_of_atoms": 0.636, "formation_energy_eV_per_atom": -0.387, "structure_is_by_analogy": true}, {"formula": "ErGa3", "space_group": "P6_3/mmc", "share_of_atoms": 0.364, "formation_energy_eV_per_atom": -0.559, "structure_is_from": "the Materials Project"}], "energy_above_that_mixture_meV_per_atom": 10}, "structure": {"cell": {"a": 4.19, "c": 11.026}, "sites": [["Er", "2g", 0, 0, 0.3081], ["Fe", "1a", 0, 0, 0], ["Ga", "2e", 0, 0.5, 0.5], ["Ga", "2h", 0.5, 0.5, 0.3065], ["Ga", "4i", 0, 0.5, 0.1183]], "relaxed_in": "r²SCAN", "before_relaxation": {"source": "a calculated one from the Materials Project", "space_group": "P4/mmm", "cell": {"a": 4.246, "c": 11.043}, "sites": [["Er", "2g", 0, 0, 0.3041], ["Fe", "1a", 0, 0, 0], ["Ga", "2e", 0, 0.5, 0.5], ["Ga", "2h", 0.5, 0.5, 0.3009], ["Ga", "4i", 0, 0.5, 0.1151]]}}, "notes_on_the_results": {"notes": ["The formation energy is relative to hcp Er (taken without spin, though weak 5d moments would lower it by about 20 meV per atom), ferromagnetic bcc Fe and α-Ga.", "The ErGa₃ in the mixture lies 14 meV per atom below a measured form, which is in space group Pm-3m (COD 1525486).", "The relaxed crystal is itself among the listed phases, one from the Materials Project, and the Materials Project or the COD lists a sample in its space group."]}, "run_times": {"relaxation_and_ground_state": ["The learned potential PET-OMat, first guess at the structure, which DFT may not use (11 atoms): 6 s on 4 vCPUs (AMD EPYC).", "Our DFT code, r²SCAN single point, 6 runs (11 atoms): from 11 s (256 k-points, light settings) to 22 s (256 k-points, spin-polarised, light settings) on 4 vCPUs (AMD EPYC), summing to 1.8 min.", "Our DFT code, r²SCAN single point, 5 runs (spin-polarised): from 16 s (22 atoms, 100 k-points, light settings) to 21 s (22 atoms, 128 k-points, light settings) on 16 vCPUs (AMD EPYC), summing to 88 s.", "Our DFT code, r²SCAN relaxation, 5 runs (spin-polarised): from 18 s (11 atoms, 196 k-points, 6 steps) to 26 s (22 atoms, 243 k-points, 4 steps) on 16 vCPUs (AMD EPYC), summing to 1.9 min.", "Our DFT code, r²SCAN single point with band energies (22 atoms, 243 k-points, bands at 60 k-points, spin-polarised): 34 s on 16 vCPUs (AMD EPYC).", "Together these used 70 vCPU-minutes."]}}